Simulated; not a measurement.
{"formula": "FeRhGa2", "space_group": "P4/mmm", "property": "plasma frequency and Fermi velocity", "method": {"name": "r²SCAN", "program": "The DFT code and BoltzTraP2 26.3.1", "known_error": "In our tests on 28 metals, its plasma frequencies missed the measured ones by 13% in the median and were mostly too high, most of all in the magnets Fe and FeSn, at 1.7 and 2.6 times the measured."}, "notes": ["BoltzTraP2 interpolated the bands from 180 irreducible k-points. The sums over the Fermi surface are at 300 K, without spin–orbit coupling. The plasma frequency is Drude's, unscreened. All electrons are taken to have one mean free path λ, which isn't calculated. Correlations that make electrons heavier are left out.", "These are the figures of the magnetic order that is given, and can change much with that order.", "The remaining notes are on the crystal's structure and ground state.", "r²SCAN puts the magnetic metals Cr, Fe and Co too low in energy beside many of their compounds, so one that has been made can seem unstable, most of all where that element is among its competing phases.", "r²SCAN can give a metal moments that are too large, or that the real one lacks, and can choose the wrong order."], "caution": "The crystal's structure or ground state is in some doubt; see the notes after the results.", "values": {"plasma_frequency_eV": 3.03, "rms_fermi_velocity_1e5_m_per_s": 5.18, "resistivity_times_mean_free_path_1e-16_ohm_m2": 28.6, "lowest_plasma_frequency_eV": 2.86, "highest_plasma_frequency_eV": 3.35, "resistivity_times_mean_free_path_along_best_axis_1e-16_ohm_m2": 25.0, "resistivity_times_mean_free_path_along_worst_axis_1e-16_ohm_m2": 30.8}, "structure": {"cell": {"a": 2.893, "c": 6.316}, "sites": [["Fe", "1a", 0, 0, 0], ["Rh", "1b", 0, 0, 0.5], ["Ga", "2h", 0.5, 0.5, 0.2488]], "relaxed_in": "r²SCAN", "starting_structure": "a calculated one from the Alexandria database"}, "ground_state": {"method": "r²SCAN", "program": "dft", "energy_above_hull_meV_per_atom": 116, "magnetic_order": "antiferromagnetic"}, "notes_on_the_results": {"notes": ["The plasma frequency is 2.86 eV in the ab plane and 3.35 along c, with a root mean square of 3.03. On their own k-mesh, these sums have 0.17 states per eV and atom at the Fermi level.", "The resistivity times λ is 30.8 × 10⁻¹⁶ Ω m² in the ab plane and 25.0 along c, with a harmonic mean of 28.6.", "The remaining notes are on the crystal's structure and ground state.", "Another structure of this formula, one built by analogy with a form of RuRhGa₂, in space group I4/mmm, lies 7 meV per atom below the crystal."]}, "run_times": {"this_property": ["r²SCAN single point with band energies, 3 runs (8 atoms, 810 k-points, spin-polarised): from 8 s (bands at 75 k-points) to 13 s (bands at 180 k-points) on 16 vCPUs (AMD EPYC), summing to 33 s.", "BoltzTraP2, band interpolation and Boltzmann transport, 2 runs (8 atoms, 10 bands): 7 s (75 irreducible k-points) and 7 s (180 irreducible k-points) on 4 vCPUs (AMD EPYC).", "Together these used 9.7 vCPU-minutes."]}}